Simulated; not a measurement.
{"formula": "Ba4La2Cu6O13", "space_group": "Fmmm", "property": "vacancy", "of": {"defect": "O vacancy", "site": ["O", "4a", 0, 0, 0], "charge": 0}, "method": {"name": "r²SCAN supercell, relaxed in a fixed cell", "program": "dft", "known_error": "In 25 pure metals the vacancy's energy was 0.3 eV from the measured one on average and up to 1.1 eV off, and O's in twelve oxides 0.8 eV and up to 1.9; no alloy or metallic compound was checked, and of magnetic compounds only two oxides, whose O vacancies were 0.3 and 0.9 eV too high."}, "notes": ["It is in an antiferromagnetic supercell of 100 atoms that repeats every 11.1 Å.", "In the compound the chemical potential of O is at most its element's, and wherever it is lower, the vacancy costs less by as much.", "Only the neutral defect was calculated, though in a crystal with a gap a charged one may cost less.", "An element's sites are numbered in the order in which the structure lists them.", "The remaining notes are on the crystal's structure and ground state.", "r²SCAN binds monovalent Cu in oxides too weakly against divalent Cu and the metal, by about 0.1 eV for each Cu atom in our test against measurement. So it makes Cu₂O unstable against CuO and Cu, though the real one is stable.", "r²SCAN can choose the wrong magnetic order, or give one to a crystal that really has none."], "caution": "The crystal's structure or ground state is in some doubt; see the notes after the results.", "structure": {"cell": {"a": 7.784, "b": 7.907, "c": 23.762}, "sites": [["Ba", "16n", 0.2431, 0, 0.0936], ["La", "8d", 0.25, 0, 0.25], ["Cu", "8h", 0, 0.2375, 0], ["Cu", "16m", 0, 0.2484, 0.3249], ["O", "4a", 0, 0, 0], ["O", "8i", 0, 0, 0.182], ["O", "8i", 0, 0, 0.3156], ["O", "16j", 0.25, 0.25, 0.1834], ["O", "16m", 0, 0.229, 0.4248]], "relaxed_in": "r²SCAN", "starting_structure": "a calculated one from the Materials Project"}, "values": {"formation_energy_with_its_atom_put_in_its_element_eV": 1.19, "the_same_with_no_atom_moved_eV": 1.53, "element_as": "O₂ molecules", "change_of_net_moment_muB": 0.0}, "ground_state": {"method": "r²SCAN", "program": "dft", "energy_above_hull_meV_per_atom": 2, "magnetic_order": "antiferromagnetic"}, "notes_on_the_results": {"notes": ["Of the sites that DFT relaxed, the cheapest is O1.", "Relaxing moves the nearest atoms: 2 Cu by 0.10 Å outwards.", "The crystal's gap in r²SCAN is 0.35 eV, and the vacancy leaves 8.0 electrons in it, about 0.1 eV above the valence band.", "A learned potential (PET-OMat) gave DFT its first guess, and found no other low minimum by pushing the atoms around this vacancy. Further sites were relaxed only with that potential, which puts O3, O5, O4 and O2 higher, though it can misrank them.", "The remaining notes are on the crystal's structure and ground state.", "Without a U, the gap in r²SCAN of a compound with moments on an open d shell can be several times too narrow."]}, "run_times": {"this_property": ["The learned potential PET-OMat, relaxations of a supercell with a vacancy (99 atoms, 5 defect positions): 54 s on 16 vCPUs (AMD EPYC).", "r²SCAN relaxation in a fixed cell, 2 runs (8 k-points, spin-polarised, 4 steps): 2.5 min (99 atoms) and 2.6 min (100 atoms) on 16 vCPUs (AMD EPYC).", "r²SCAN single point, 5 runs (spin-polarised): from 1.8 min (99 atoms, 8 k-points) to 7.9 min (99 atoms, 36 k-points) on 16 vCPUs (AMD EPYC), summing to 16 min.", "r²SCAN single point (25 atoms, 32 k-points, spin-polarised): 87 s on 4 vCPUs (AMD EPYC).", "Together these used 6.0 vCPU-hours.", "Its runs, timed or not, include those on the perfect crystal, but not any shared ones behind its element's energy."]}}